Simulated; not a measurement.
{"formula": "Sr2Ag4Al3", "space_group": "Fmmm", "property": "relaxed structure and formation energy", "method": {"name": "r²SCAN", "program": "dft", "known_error": "On alloys and other crystals with few anions or none in our tests, it missed measured formation enthalpies by 0.05 eV per atom and volumes by 1.5% on average. Its competing phases and elements may have used any of our builds. Put on one zero, their energies agreed within 0.13 meV per atom in nine of ten, but about one magnetic run in fifty ended in another state."}, "notes": ["A learned potential took the relaxation's first steps, and DFT finished it. No distortion of lower symmetry was looked for, except any that an order of spins or orbitals brings, so the crystal may be unstable against one.", "The hull is built from a list of measured and predicted phases of these elements, in the same method. Most of those were relaxed by a learned potential and then loosely by DFT, which in a few left the potential's cell as it was.", "In our tests the cohesive energies of 22 transition metals missed by 0.4 eV per atom on average, and a compound carries its elements' errors in proportion.", "The states at the Fermi level are averaged over about 0.1 eV.", "A label such as Al1 counts that element's sites, in the structure's order.", "The formation energy is relative to fcc Sr (ferromagnetic in r²SCAN, unlike the real metal; the moments lower that metal by about 8 meV per Sr atom), fcc Ag and fcc Al.", "Our list of phases has no other structure of this formula, so none was compared."], "caution": "Some of these results are doubtful; see the notes after them.", "values": {"formation_energy_eV_per_atom": -0.219, "energy_above_hull_meV_per_atom": 78, "cohesive_energy_eV_per_atom": 3.09, "band_gap_eV": 0.0, "states_at_fermi_level_per_eV_per_atom": 0.43, "unenhanced_sommerfeld_coefficient_mJ_per_K2_per_mol_of_atoms": 1.01, "density_g_per_cm3": 5.89, "volume_Å3_per_atom": 21.55, "magnetic_order": "none", "dimensions_of_bonding": 3, "is_polar": false, "nearest_neighbours_Å": {"Al–Al": 2.76, "Ag–Al": 2.78, "Sr–Ag": 3.2}, "neighbours": {"Sr": "8 Ag (2 at 3.20, 4 at 3.30 and 2 at 3.31 Å), 6 Al (2 at 3.40 and 4 at 3.46 Å) and 1 Sr at 3.96 Å", "Ag": "3 Al (2 at 2.78 and 1 at 2.91 Å), 4 Ag (1 at 2.83, 2 at 3.09 and 1 at 3.57 Å) and 4 Sr (1 at 3.20, 2 at 3.30 and 1 at 3.31 Å)", "Al1": "4 Al at 2.84 Å, 4 Ag at 2.91 Å and 4 Sr at 3.40 Å [icosahedron]", "Al2": "4 Al (2 at 2.76 and 2 at 2.84 Å), 4 Ag at 2.78 Å and 4 Sr at 3.46 Å [icosahedron]"}, "lowest_mixture_of_other_formulas": [{"formula": "SrAg2Al3", "space_group": "P6/mmm", "share_of_atoms": 0.667, "formation_energy_eV_per_atom": -0.302, "structure_is_from": "Alexandria"}, {"formula": "SrAg2", "space_group": "Imma", "share_of_atoms": 0.333, "formation_energy_eV_per_atom": -0.287, "structure_is_from": "the Materials Project"}], "energy_above_that_mixture_meV_per_atom": 78}, "structure": {"cell": {"a": 5.523, "b": 9.929, "c": 14.149}, "sites": [["Sr", "8i", 0, 0, 0.3601], ["Ag", "16m", 0, 0.1797, 0.1628], ["Al", "4a", 0, 0, 0], ["Al", "8e", 0.25, 0.25, 0]], "relaxed_in": "r²SCAN", "before_relaxation": {"source": "a calculated one from the Alexandria database", "space_group": "Fmmm", "cell": {"a": 5.584, "b": 9.948, "c": 14.302}, "sites": [["Sr", "8i", 0, 0, 0.3618], ["Ag", "16m", 0, 0.1767, 0.1627], ["Al", "4a", 0, 0, 0], ["Al", "8e", 0.25, 0.25, 0]]}}, "notes_on_the_results": {"notes": ["In a separate calculation of its elastic constants at 0 K, a strain lowered the structure's energy, so it came out mechanically unstable. These values are for it undistorted.", "No lower state came from starting with parallel or opposed spins."]}, "run_times": {"relaxation_and_ground_state": ["The learned potential PET-MAD, first guess at the structure, which DFT may not use (9 atoms): 12 s on 4 vCPUs (Intel Xeon).", "r²SCAN single point, 8 runs (9 atoms): from 8 s (160 k-points, light settings) to 25 s (480 k-points) on 4 vCPUs (AMD EPYC), summing to 2.5 min.", "r²SCAN single point, 3 runs (18 atoms, 80 k-points, spin-polarised, light settings): 11 to 16 s each on 16 vCPUs (AMD EPYC), summing to 41 s.", "r²SCAN relaxation (9 atoms, 240 k-points, 6 steps): 11 s on 16 vCPUs (AMD EPYC).", "r²SCAN single point with band energies (9 atoms, 240 k-points, bands at 195 k-points): 11 s on 16 vCPUs (AMD EPYC).", "Together these used 28 vCPU-minutes."]}}